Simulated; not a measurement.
{"formula": "CsLiThS3", "space_group": "Cmcm", "property": "Bader charges", "method": {"name": "r²SCAN+rVV10, with Bader's analysis of the density", "program": "our DFT code", "known_error": "In our tests on over 100 crystals, our DFT code's and VASP's mean charges of an element differed by 0.01 e in the median, and by about 0.3 e at most, in perchlorates, where our DFT code's match a calculation with all the electrons."}, "notes": ["Sites are numbered by element in the order of the structure's list, and are given only where an element's atoms differ by 0.05 e or more.", "A Bader charge is not an oxidation state: in a salt it's usually smaller, and in an alloy it also counts how the atoms share the space.", "Our own script averages the atoms' charges, and gives any maximum of the density on a bond between two like atoms of a non-metal or metalloid to those atoms.", "The values leave out spin–orbit coupling.", "The remaining notes are on the crystal's structure and ground state.", "The gap in r²SCAN+rVV10 is typically 20 to 30% too narrow, by our tests."], "structure": {"cell": {"a": 4.203, "b": 14.826, "c": 10.838}, "sites": [["Cs", "4c", 0, 0.2617, 0.25], ["Li", "4c", 0, 0.5407, 0.25], ["Th", "4a", 0, 0, 0], ["S", "4c", 0, 0.9544, 0.25], ["S", "8f", 0, 0.3824, 0.5534]], "relaxed_in": "r²SCAN+rVV10", "starting_structure": "a calculated one from the Open Quantum Materials Database"}, "values": {"mean_charges_e": {"Cs": 0.82, "Li": 0.87, "Th": 2.36, "S": -1.35}, "charges_of_unlike_sites_e": {"S1": -1.39, "S2": -1.33}, "mean_basin_volumes_Å3": {"Cs": 37.7, "Li": 3.5, "Th": 21.0, "S": 35.5}}, "ground_state": {"method": "r²SCAN+rVV10", "program": "our DFT code", "energy_above_hull_meV_per_atom": 0, "magnetic_order": "none"}, "run_times": {"this_property": ["Our DFT code, r²SCAN+rVV10 single point with Bader charges (12 atoms, 120 k-points): 53 s on 4 vCPUs (Intel Xeon)."]}}